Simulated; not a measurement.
{"material": "Zn(0001) on SiO₂(0001) (quartz structure)", "family": "metal films on oxides and halides", "design": {"metal": "Zn(0001)", "substrate": "SiO2(0001)"}, "interface": "Zn(0001) on SiO₂(0001) (quartz structure)", "metal_structure": "hcp", "model": "A clean film on a clean face, at 0 K. It is strained to a common cell with at least six of its atoms to a layer, and never to a smaller one or a multiple of that, even where the two lattices match, so it usually meets the face at many different sites. The work of adhesion is the work to part them, or twice the metal's surface energy if that is less. The contact angle follows from it by the Young–Dupré equation.", "method": "r²SCAN+rVV10 with PAW, in the DFT code. The learned potential PET-MAD searched for the face's reconstruction and the film's placing, and DFT relaxed the lowest that it found, with the ceramic's lower half held and the film's outer layers rigid. There is no dipole correction. The metal's surface energy is for the film's own strain, by r²SCAN+rVV10, with its own PAW datasets and a smooth cutoff centred on 360 eV. The crystal was strained in the plane as the film is, and its planes' spacing was relaxed. A slab of eight such planes, with one cell in the plane and so no room to reconstruct, was relaxed, and counted from that crystal. With no strain that method gives 0.58 J/m², against 0.58 at 450 eV in the DFT code. Each material's crystal and the ceramic's surface energy were calculated once beforehand, and aren't among this design's timed runs. The crystals are from the DFT code, and a surface energy whose method isn't given above is from the DFT code.", "check_against_measurements": {"summary": "The work of adhesion was compared with published wetting, mostly read at second hand (Harding 1970, Ogino 1973, Li 1992, Gladkikh 2015, and others). Nearly all is of liquid drops, whose works were divided by 0.78, the median ratio of the liquids' measured tensions to the calculated surface energies. On 46 pairs, changes were 0.73 J/m² off, against 0.84 for predicting none, but changes of substrate alone were no better than predicting none, and Fe, Co and Ni on silica came out about 1 J/m² too low. So the least change is supported only for a change of metal. A single contact angle, fitted to all pairs, does better, at 0.60. Pairs that reacted in the laboratory were left out, though some are allowed here, such as Ti on MgO. The angle was not scored, and the height and the barrier are unchecked. Three pairs that were found later, on Y₂O₃ and BaTiO₃, were missed by 0.4 to 0.6 J/m², and leave those figures nearly as they are. Only 16 of the listed crystals were compared, so the rest are unchecked, as are films of Sb, Bi and compounds.", "properties": {"work of adhesion": {"bar": "missed, with an error in a change of 0.73 J/m² where at most 0.45 was allowed, and 73% of signs right where 80% were needed", "least_change_taken_as_resolved": "0.8 J/m²"}}, "failed": {"a work of adhesion's change between two substrates": "an error in a change of 0.68 J/m², against a bar of 0.45 and 0.60 for predicting no change"}}, "caution": "Some of these results are doubtful; see the notes after them.", "work_of_adhesion_J_per_m2": 0.26, "work_to_part_J_per_m2": 0.26, "work_to_part_before_sides_relax_J_per_m2": 0.26, "work_to_part_by_PET_MAD_J_per_m2": 0.12, "given_back_as_sides_relax_J_per_m2": {"film": 0.0, "ceramic": 0.0}, "contact_angle_degrees": 128, "metal_surface_energy_J_per_m2": 0.66, "ceramic_surface_energy_mean_of_both_faces_J_per_m2": 0.79, "first_layer_above_highest_ceramic_atom_angstrom": 3.33, "first_layer_to_nearest_ceramic_atom": {"Zn–O": {"least_angstrom": 3.34, "mean_angstrom": 3.58, "film_atoms": 13, "film_atoms_near_the_least": 11, "near_means_within_angstrom": 0.35}, "Zn–Si": {"least_angstrom": 4.02, "mean_angstrom": 4.2, "film_atoms": 13, "film_atoms_near_the_least": 12, "near_means_within_angstrom": 0.35}}, "in_the_top_angstrom_of_a_cell_of_the_bare_face": "3 O and 2 Si", "area_angstrom2": 82.3, "film_principal_strains": [0.0326, 0.0326], "angle_as_laid_between_film_shortest_in_plane_bond_and_face_shortest_repeat_degrees": 13.9, "k_mesh": [3, 3, 1], "electron_barrier_with_HSE06_edges_eV": 2.33, "ceramic_HSE06_gap_on_its_mesh_eV": 7.91, "barrier_range_over_the_middle_atoms_eV": 0.09, "barrier_definition": "The bulk's HSE06 conduction edge, lined up on the electrostatic potential at the slab's middle atoms, less the slab's r²SCAN+rVV10 Fermi level. The range is the span of those atoms' line-ups. That span is between single sites of a thin, relaxed slab, and isn't the mean's error. In 173 test designs the innermost atoms alone moved the mean by at most about 0.25 eV.", "structure_relaxed_by_PET_MAD": {"cell_angstrom": [[-4.873, 8.44, 0.0], [-9.746, 0.0, 0.0], [0.0, 0.0, 34.941]], "elements": ["O", "O", "O", "O", "Si", "Si", "Si", "Si", "O", "O", "O", "O", "O", "O", "O", "O", "Si", "Si", "Si", "Si", "O", "O", "O", "O", "O", "O", "O", "O", "Si", "Si", "Si", "Si", "O", "O", "O", "O", "O", "O", "O", "O", "Si", "Si", "Si", "Si", "O", "O", "O", "O", "O", "O", "O", "O", "Si", "Si", "Si", "Si", "O", "O", "O", "O", "O", "O", "O", "O", "Si", "Si", "Si", "Si", "O", "O", "O", "O", "O", "O", "O", "O", "Si", "Si", "Si", "Si", "O", "O", "O", "O", "O", "O", "O", "O", "Si", "Si", "Si", "Si", "O", "O", "O", "O", "O", "O", "O", "O", "Si", "Si", "Si", "Si", "O", "O", "O", "O", "Zn", "Zn", "Zn", "Zn", "Zn", "Zn", "Zn", "Zn", "Zn", "Zn", "Zn", "Zn", "Zn", "Zn", "Zn", "Zn", "Zn", "Zn", "Zn", "Zn", "Zn", "Zn", "Zn", "Zn", "Zn", "Zn", "Zn", "Zn", "Zn", "Zn", "Zn", "Zn", "Zn", "Zn", "Zn", "Zn", "Zn", "Zn", "Zn", "Zn", "Zn", "Zn", "Zn", "Zn", "Zn", "Zn", "Zn", "Zn", "Zn", "Zn", "Zn", "Zn"], "positions_angstrom": [[-5.462, 6.507, 5.584], [-10.335, 6.507, 5.584], [-3.026, 2.287, 5.584], [-7.899, 2.287, 5.584], [-6.052, 7.893, 6.124], [-10.925, 7.893, 6.124], [-3.616, 3.673, 6.124], [-8.488, 3.673, 6.124], [-5.089, 0.677, 5.731], [-9.962, 0.677, 5.731], [-7.525, 4.896, 5.731], [-12.398, 4.896, 5.731], [-7.515, 8.159, 5.5], [-12.387, 8.159, 5.5], [-5.078, 3.939, 5.5], [-9.951, 3.939, 5.5], [-3.554, 0.877, 6.151], [-8.427, 0.877, 6.151], [-5.991, 5.097, 6.151], [-10.864, 5.097, 6.151], [-3.76, 3.557, 7.738], [-8.633, 3.557, 7.738], [-6.196, 7.777, 7.738], [-11.069, 7.777, 7.738], [-3.422, 0.825, 7.778], [-8.295, 0.825, 7.778], [-5.859, 5.045, 7.778], [-10.732, 5.045, 7.778], [-7.375, 8.308, 8.711], [-12.248, 8.308, 8.711], [-4.939, 4.088, 8.711], [-9.812, 4.088, 8.711], [-5.902, 2.926, 9.27], [-10.775, 2.926, 9.27], [-8.338, 7.146, 9.27], [-13.211, 7.146, 9.27], [-1.797, 0.557, 9.984], [-6.67, 0.557, 9.984], [-4.233, 4.777, 9.984], [-9.106, 4.777, 9.984], [-1.138, 1.922, 10.525], [-6.011, 1.922, 10.525], [-3.574, 6.142, 10.525], [-8.447, 6.142, 10.525], [-4.532, 1.703, 11.128], [-9.405, 1.703, 11.128], [-6.968, 5.923, 11.128], [-11.841, 5.923, 11.128], [-2.087, 2.487, 11.708], [-6.96, 2.487, 11.708], [-4.524, 6.707, 11.708], [-9.397, 6.707, 11.708], [-3.567, 2.261, 12.306], [-8.44, 2.261, 12.306], [-6.004, 6.481, 12.306], [-10.876, 6.481, 12.306], [-4.064, 3.661, 12.943], [-8.936, 3.662, 12.942], [-6.504, 7.878, 12.947], [-11.378, 7.878, 12.947], [-3.554, 1.146, 13.49], [-8.427, 1.147, 13.49], [-5.989, 5.365, 13.489], [-10.862, 5.367, 13.49], [-7.489, 8.43, 14.1], [-12.363, 8.431, 14.099], [-5.05, 4.21, 14.097], [-9.922, 4.211, 14.095], [-5.896, 2.962, 14.673], [-10.773, 2.963, 14.665], [-8.336, 7.185, 14.684], [-13.217, 7.19, 14.678], [-1.824, 0.6, 15.376], [-6.697, 0.598, 15.376], [-4.257, 4.816, 15.373], [-9.133, 4.815, 15.374], [-1.288, 2.009, 15.921], [-6.157, 2.003, 15.926], [-3.733, 6.226, 15.928], [-8.602, 6.22, 15.932], [-4.882, 1.665, 16.886], [-9.756, 1.679, 16.881], [-7.334, 5.885, 16.902], [-12.205, 5.903, 16.894], [-2.327, 2.771, 16.917], [-7.194, 2.762, 16.926], [-4.786, 6.97, 16.923], [-9.648, 6.971, 16.928], [-4.766, 1.589, 18.498], [-9.646, 1.593, 18.492], [-7.221, 5.806, 18.514], [-12.09, 5.821, 18.506], [-6.217, 1.814, 19.181], [-1.35, 1.825, 19.173], [-8.674, 6.034, 19.192], [-3.797, 6.042, 19.185], [-4.184, 0.162, 18.956], [-9.072, 0.163, 18.948], [-6.633, 4.382, 18.973], [-11.504, 4.395, 18.959], [-9.632, 7.16, 18.528], [-4.767, 7.158, 18.524], [-7.184, 2.936, 18.528], [-2.314, 2.949, 18.518], [-8.678, 2.74, 19.085], [-3.806, 2.75, 19.079], [-11.126, 6.978, 19.09], [-6.257, 6.964, 19.095], [-10.992, 7.716, 22.423], [-12.862, 9.665, 22.439], [-15.489, 9.024, 22.438], [-18.116, 8.377, 22.43], [-14.727, 11.622, 22.429], [-17.368, 10.964, 22.437], [-19.992, 10.322, 22.422], [-16.598, 13.549, 22.436], [-19.229, 12.917, 22.434], [-21.848, 12.278, 22.44], [-18.475, 15.508, 22.422], [-21.099, 14.874, 22.416], [-13.977, 14.213, 22.35], [-19.606, 8.802, 24.784], [-11.732, 10.756, 24.781], [-14.355, 10.103, 24.787], [-16.982, 9.454, 24.788], [-13.604, 12.707, 24.781], [-16.226, 12.051, 24.788], [-18.855, 11.401, 24.792], [-15.471, 14.644, 24.775], [-18.1, 13.997, 24.785], [-20.727, 13.354, 24.791], [-12.48, 8.153, 24.79], [-15.102, 7.505, 24.783], [-22.602, 15.298, 24.773], [-10.981, 7.723, 27.071], [-12.855, 9.671, 27.071], [-15.479, 9.022, 27.071], [-18.103, 8.373, 27.071], [-14.729, 11.619, 27.071], [-17.353, 10.97, 27.071], [-19.977, 10.32, 27.071], [-16.603, 13.566, 27.071], [-19.227, 12.917, 27.071], [-21.851, 12.268, 27.071], [-18.478, 15.514, 27.071], [-21.101, 14.865, 27.071], [-13.98, 14.216, 27.071], [-19.602, 8.805, 29.441], [-11.731, 10.753, 29.441], [-14.354, 10.104, 29.441], [-16.978, 9.455, 29.441], [-13.605, 12.701, 29.441], [-16.229, 12.052, 29.441], [-18.852, 11.402, 29.441], [-15.479, 14.648, 29.441], [-18.103, 13.999, 29.441], [-20.726, 13.35, 29.441], [-12.48, 8.156, 29.441], [-15.104, 7.507, 29.441], [-22.601, 15.298, 29.441]]}, "structure_relaxed_by_DFT": {"cell_angstrom": [[-4.873, 8.44, 0.0], [-9.746, 0.0, 0.0], [0.0, 0.0, 34.941]], "elements": ["O", "O", "O", "O", "Si", "Si", "Si", "Si", "O", "O", "O", "O", "O", "O", "O", "O", "Si", "Si", "Si", "Si", "O", "O", "O", "O", "O", "O", "O", "O", "Si", "Si", "Si", "Si", "O", "O", "O", "O", "O", "O", "O", "O", "Si", "Si", "Si", "Si", "O", "O", "O", "O", "O", "O", "O", "O", "Si", "Si", "Si", "Si", "O", "O", "O", "O", "O", "O", "O", "O", "Si", "Si", "Si", "Si", "O", "O", "O", "O", "O", "O", "O", "O", "Si", "Si", "Si", "Si", "O", "O", "O", "O", "O", "O", "O", "O", "Si", "Si", "Si", "Si", "O", "O", "O", "O", "O", "O", "O", "O", "Si", "Si", "Si", "Si", "O", "O", "O", "O", "Zn", "Zn", "Zn", "Zn", "Zn", "Zn", "Zn", "Zn", "Zn", "Zn", "Zn", "Zn", "Zn", "Zn", "Zn", "Zn", "Zn", "Zn", "Zn", "Zn", "Zn", "Zn", "Zn", "Zn", "Zn", "Zn", "Zn", "Zn", "Zn", "Zn", "Zn", "Zn", "Zn", "Zn", "Zn", "Zn", "Zn", "Zn", "Zn", "Zn", "Zn", "Zn", "Zn", "Zn", "Zn", "Zn", "Zn", "Zn", "Zn", "Zn", "Zn", "Zn"], "positions_angstrom": [[-5.462, 6.507, 5.584], [-10.335, 6.507, 5.584], [-3.026, 2.287, 5.584], [-7.899, 2.287, 5.584], [-6.052, 7.893, 6.124], [-10.925, 7.893, 6.124], [-3.616, 3.673, 6.124], [-8.488, 3.673, 6.124], [-5.089, 0.677, 5.731], [-9.962, 0.677, 5.731], [-7.525, 4.896, 5.731], [-12.398, 4.896, 5.731], [-7.515, 8.159, 5.5], [-12.387, 8.159, 5.5], [-5.078, 3.939, 5.5], [-9.951, 3.939, 5.5], [-3.554, 0.877, 6.151], [-8.427, 0.877, 6.151], [-5.991, 5.097, 6.151], [-10.864, 5.097, 6.151], [-3.76, 3.557, 7.738], [-8.633, 3.557, 7.738], [-6.196, 7.777, 7.738], [-11.069, 7.777, 7.738], [-3.422, 0.825, 7.778], [-8.295, 0.825, 7.778], [-5.859, 5.045, 7.778], [-10.732, 5.045, 7.778], [-7.375, 8.308, 8.711], [-12.248, 8.308, 8.711], [-4.939, 4.088, 8.711], [-9.812, 4.088, 8.711], [-5.902, 2.926, 9.27], [-10.775, 2.926, 9.27], [-8.338, 7.146, 9.27], [-13.211, 7.146, 9.27], [-1.797, 0.557, 9.984], [-6.67, 0.557, 9.984], [-4.233, 4.777, 9.984], [-9.106, 4.777, 9.984], [-1.138, 1.922, 10.525], [-6.011, 1.922, 10.525], [-3.574, 6.142, 10.525], [-8.447, 6.142, 10.525], [-4.532, 1.703, 11.128], [-9.405, 1.703, 11.128], [-6.968, 5.923, 11.128], [-11.841, 5.923, 11.128], [-2.087, 2.487, 11.708], [-6.96, 2.487, 11.708], [-4.524, 6.707, 11.708], [-9.397, 6.707, 11.708], [-3.567, 2.261, 12.306], [-8.44, 2.261, 12.306], [-6.004, 6.481, 12.306], [-10.876, 6.481, 12.306], [-4.061, 3.668, 12.926], [-8.933, 3.67, 12.924], [-6.498, 7.887, 12.928], [-11.373, 7.887, 12.927], [-3.561, 1.136, 13.474], [-8.433, 1.139, 13.475], [-5.997, 5.356, 13.474], [-10.87, 5.357, 13.474], [-7.494, 8.42, 14.089], [-12.368, 8.421, 14.088], [-5.056, 4.2, 14.088], [-9.929, 4.2, 14.086], [-5.902, 2.937, 14.619], [-10.776, 2.935, 14.612], [-8.339, 7.156, 14.623], [-13.219, 7.162, 14.621], [-1.834, 0.588, 15.358], [-6.703, 0.585, 15.356], [-4.267, 4.806, 15.356], [-9.142, 4.804, 15.356], [-1.287, 2.002, 15.898], [-6.157, 1.998, 15.901], [-3.73, 6.222, 15.903], [-8.599, 6.218, 15.904], [-4.868, 1.674, 16.831], [-9.744, 1.68, 16.829], [-7.315, 5.892, 16.84], [-12.187, 5.907, 16.836], [-2.324, 2.782, 16.865], [-7.196, 2.77, 16.872], [-4.777, 6.988, 16.872], [-9.641, 6.99, 16.873], [-4.755, 1.598, 18.456], [-9.635, 1.6, 18.454], [-7.205, 5.814, 18.465], [-12.074, 5.828, 18.46], [-6.216, 1.806, 19.105], [-1.35, 1.816, 19.099], [-8.668, 6.026, 19.11], [-3.791, 6.033, 19.108], [-4.157, 0.172, 18.883], [-9.044, 0.172, 18.881], [-6.604, 4.39, 18.892], [-11.474, 4.402, 18.884], [-9.619, 7.17, 18.486], [-4.753, 7.168, 18.485], [-7.177, 2.945, 18.486], [-2.306, 2.958, 18.479], [-8.678, 2.765, 19.015], [-3.805, 2.773, 19.01], [-11.121, 7.0, 19.017], [-6.252, 6.986, 19.022], [-10.985, 7.718, 22.424], [-12.861, 9.666, 22.435], [-15.483, 9.021, 22.436], [-18.109, 8.373, 22.422], [-14.729, 11.618, 22.43], [-17.361, 10.967, 22.452], [-19.986, 10.319, 22.444], [-16.603, 13.556, 22.446], [-19.23, 12.915, 22.424], [-21.851, 12.272, 22.449], [-18.477, 15.51, 22.445], [-21.1, 14.868, 22.439], [-13.98, 14.214, 22.414], [-19.605, 8.801, 24.729], [-11.735, 10.751, 24.73], [-14.358, 10.102, 24.729], [-16.983, 9.45, 24.728], [-13.609, 12.701, 24.728], [-16.23, 12.048, 24.733], [-18.858, 11.401, 24.731], [-15.48, 14.647, 24.727], [-18.106, 13.995, 24.729], [-20.728, 13.35, 24.732], [-12.481, 8.154, 24.729], [-15.106, 7.506, 24.732], [-22.605, 15.296, 24.724], [-10.984, 7.721, 26.936], [-12.858, 9.669, 26.936], [-15.482, 9.02, 26.936], [-18.106, 8.371, 26.936], [-14.732, 11.617, 26.936], [-17.356, 10.968, 26.936], [-19.98, 10.318, 26.936], [-16.606, 13.564, 26.936], [-19.23, 12.915, 26.936], [-21.854, 12.266, 26.936], [-18.48, 15.512, 26.936], [-21.104, 14.863, 26.936], [-13.983, 14.214, 26.936], [-19.605, 8.803, 29.306], [-11.734, 10.751, 29.306], [-14.357, 10.102, 29.306], [-16.981, 9.453, 29.306], [-13.608, 12.699, 29.306], [-16.232, 12.05, 29.306], [-18.855, 11.4, 29.306], [-15.482, 14.646, 29.306], [-18.106, 13.997, 29.306], [-20.73, 13.348, 29.306], [-12.483, 8.154, 29.306], [-15.107, 7.505, 29.306], [-22.604, 15.296, 29.306]]}, "notes_on_the_results": {"warnings": ["To fit the cell, the film's area is enlarged by over 5%. The metal's surface energy is that strained film's. The comparison with measurements used unstrained ones, so it doesn't test this one.", "The work to part, the contact angle and any cap on the work of adhesion are the strained film's too. A thick film or a drop would shed the strain, and its values would need a less strained cell."]}, "run_times": ["search of a film's placings with PET-MAD (160 atoms): 73 s on 16 vCPUs (AMD EPYC).", "r²SCAN+rVV10 relaxation of a slab, 5 runs (52 to 160 atoms): 50 to 408 s each on 16 vCPUs (AMD EPYC).", "r²SCAN+rVV10 relaxation of a joined cell (160 atoms): 492 s on 16 vCPUs (AMD EPYC).", "r²SCAN+rVV10 relaxation of a bare slab, 2 runs (108 atoms): 91 to 200 s each on 16 vCPUs (AMD EPYC, Intel Xeon).", "r²SCAN+rVV10 relaxation of a bare film in the DFT code, 2 runs (52 atoms): 65 to 170 s each on 16 vCPUs (AMD EPYC).", "r²SCAN+rVV10 single point of a crystal (9 atoms): 11 s on 16 vCPUs (Intel Xeon).", "HSE06 single point of a crystal (9 atoms): 10 s on 16 vCPUs (AMD EPYC).", "r²SCAN+rVV10 single point of a joined cell (160 atoms): 71 s on 16 vCPUs (AMD EPYC).", "r²SCAN+rVV10 relaxation of a metal's crystal and slab, 2 runs (2 atoms): 37 to 137 s each on 16 vCPUs (Intel Xeon)."]}